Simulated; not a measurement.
{"formula": "Sc3AgC", "space_group": "Imma", "property": "optical response and colour of a metal", "method": {"name": "r²SCAN", "program": "dft", "known_error": "In our tests on 21 metals, its reflectance near 633 nm missed the measured one by 4 percentage points in the median, but by 19 to 28 in copper, TiN and AuAl₂, and in an earlier test by 38 in VN."}, "notes": ["The spectrum is that of independent particles, without local fields or spin–orbit coupling. The free electrons' damping isn't calculated, but taken as 0.1 eV. The transitions between bands are smeared by 0.1 eV, and their lifetimes, which would smooth peaks and dips, are left out.", "A reflectance is a flat surface's at normal incidence, and the colour is that of its mirror reflection in daylight. They and ε are means over polarisations. The film is free-standing and has that mean ε, and the sunlight is AM1.5G. The sphere is far smaller than the wavelength, and a value for a range is a mean over photon energy. The dip is the lowest clear local minimum from 390 to 750 nm, and its place is only rough.", "r²SCAN puts the filled d bands of Ag too high, so any transitions from them begin too low, in a true metal by some tenths of an eV.", "The lowest plasmon is taken as the first energy at which ε₁ rises through zero with an ε₂ under 2, or under 5 if that zero is sharp. The strongest peak of energy loss can lie far higher. Over 8 eV ε₁ often grazes zero, so the plasmon can be many eV wide, and another zero could have counted. Its energy hasn't been tested against measurement."], "structure": {"cell": {"a": 6.441, "b": 8.884, "c": 6.371}, "sites": [["Sc", "4e", 0, 0.25, 0.0696], ["Sc", "8g", 0.25, 0.536, 0.25], ["Ag", "4e", 0, 0.25, 0.5063], ["C", "4a", 0, 0, 0]], "relaxed_in": "r²SCAN", "starting_structure": "a calculated one from the Open Quantum Materials Database"}, "values": {"unscreened_plasma_energy_of_free_electrons_eV": 2.21, "least_unscreened_plasma_energy_over_polarisations_eV": 1.77, "polarisation_of_plasmon_and_onset": "along a", "lowest_plasmon_eV": 13.14, "interband_onset_eV": null, "reflectance_percent": {"450 nm": 45, "550 nm": 48, "633 nm": 44, "650 nm": 42}, "permittivity_at_633_nm": {"ε1": 11, "ε2": 15}, "dip_in_reflectance": {"wavelength_nm": 720, "reflectance_percent": 36}, "interband_ε2": {"0.5 eV": 34, "0.75 eV": 23, "1 eV": 15, "1.25 eV": 12, "1.5 eV": 13, "2 eV": 16, "3 eV": 12, "5 eV": 7.7}, "colour_CIELAB": {"L*": 74, "a*": -3, "b*": 2, "C*": 4}, "sunlight_absorbed_by_an_opaque_piece_percent": 55, "daylight_through_a_10_nm_film_percent": 26, "width_of_hyperbolic_range_eV": 0.0, "absorption_of_a_small_sphere_in_water_um2_per_um3": {"400 to 700 nm": 16, "700 to 1350 nm": 7.3}, "mean_interband_ε2_from_800_to_2500_nm": 18}, "ground_state": {"method": "r²SCAN", "program": "dft", "energy_above_hull_meV_per_atom": 0, "magnetic_order": "none"}, "notes_on_the_results": {"notes": ["The free electrons' plasma energy is 2.21 eV (2.6 along a, 2.2 along b and 1.8 along c). The plasmon is given for light polarised along a, where the crystal conducts best. That polarisation's ε₁ first rises through zero at 0.91 eV, but with an ε₂ of 11 that is too damped to count as a plasmon. The lowest zero that is sharp, or has little loss, is the plasmon at 13.14 eV.", "Up to 8 eV, the mean ε₂ of the transitions between bands has local peaks of 18 at 2.2 eV and 8.6 at 5.2 eV. For light polarised along a, the ε₂ of the transitions between bands is already over 1 at 0.3 eV, the lowest energy that is looked at, so no onset is given. A clear window, in which it stays under 1 just above the plasmon, is looked for only where the plasmon lies under 5 eV.", "At 633 nm, depending on the polarisation, it reflects 43% along a, 43% along b and 45% along c, a contrast of 3 points by the unrounded values.", "Between 0.5 and 5 eV, a small sphere of it in water absorbs with its most prominent peak at 4.00 eV, where its cross-section for each volume is 50 μm² per μm³ and ε is −0.48 + 5.6i for the polarisation that absorbs most. The sphere's plasmon needs ε₁ near −3.5 and a small ε₂.", "From 0.3 eV, the lowest energy that is looked at, to 0.75 eV, ε₁ is negative for one polarisation and positive for another, and that is the widest of several such stretches. But to count as hyperbolic it has to be larger in size than ε₂ in both, and no such range is 0.05 eV wide. Within that stretch it comes nearest at 0.60 eV, where ε is −18 + 19i along a, −6.4 + 38i along b and 6.1 + 34i along c."]}, "run_times": {"this_property": ["r²SCAN single point with independent-particle optics (10 atoms, 7×7×7 k-mesh, 141 bands, k·p interpolation between the k-points): 1.8 min on 4 vCPUs (AMD EPYC)."]}}